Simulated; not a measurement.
{"formula": "Hf2TiNi2Pd2As4", "space_group": "Pm", "property": "plasma frequency and Fermi velocity", "method": {"name": "r²SCAN", "program": "The DFT code and BoltzTraP2 26.3.1", "known_error": "In our tests on 28 metals, its plasma frequencies missed the measured ones by 13% in the median and were mostly too high, most of all in the magnets Fe and FeSn, at 1.7 and 2.6 times the measured."}, "notes": ["BoltzTraP2 interpolated the bands from 819 irreducible k-points. The sums over the Fermi surface are at 300 K, without spin–orbit coupling. The plasma frequency is Drude's, unscreened. All electrons are taken to have one mean free path λ, which isn't calculated. Correlations that make electrons heavier are left out."], "caution": "Some of these results are doubtful; see the notes after them.", "values": {"plasma_frequency_eV": 0.9, "rms_fermi_velocity_1e5_m_per_s": 2.21, "resistivity_times_mean_free_path_1e-16_ohm_m2": 146, "lowest_plasma_frequency_eV": 0.67, "highest_plasma_frequency_eV": 1.07, "resistivity_times_mean_free_path_along_best_axis_1e-16_ohm_m2": 103, "resistivity_times_mean_free_path_along_worst_axis_1e-16_ohm_m2": 253}, "structure": {"cell": {"a": 6.36, "b": 3.784, "c": 7.47, "beta": 91.65}, "sites": [["Hf", "1a", 0, 0, 0], ["Hf", "1b", 0.0731, 0.5, 0.3702], ["Ti", "1a", 0.5013, 0, 0.8689], ["Ni", "1a", 0.3919, 0, 0.2426], ["Ni", "1b", 0.6819, 0.5, 0.1249], ["Pd", "1a", 0.8991, 0, 0.6174], ["Pd", "1b", 0.1838, 0.5, 0.7461], ["As", "1a", 0.3319, 0, 0.5524], ["As", "1a", 0.7657, 0, 0.3], ["As", "1b", 0.308, 0.5, 0.0687], ["As", "1b", 0.7613, 0.5, 0.8138]], "relaxed_in": "r²SCAN", "starting_structure": "a calculated one from the Open Quantum Materials Database"}, "ground_state": {"method": "r²SCAN", "program": "dft", "energy_above_hull_meV_per_atom": 13, "magnetic_order": "none"}, "notes_on_the_results": {"notes": ["The plasma frequency is 1.07 eV along b, 0.92 at 6° from [101] and 0.67 at 15° from [10−1], with a root mean square of 0.90. On their own k-mesh, these sums have 0.10 states per eV and atom at the Fermi level.", "The resistivity times λ is 103 × 10⁻¹⁶ Ω m² along b, 145 at 7° from [101] and 253 at 16° from [10−1], with a harmonic mean of 146.", "In this method it has few carriers, whose number rests on a slight overlap of the bands, so these figures are only rough."]}, "run_times": {"this_property": ["r²SCAN single point with band energies, 5 runs (11 atoms, 240 k-points): from 23 s (bands at 124 k-points) to 49 s (bands at 819 k-points) on 16 vCPUs (AMD EPYC), summing to 3.0 min.", "BoltzTraP2, band interpolation and Boltzmann transport, 3 runs (11 atoms, 5 bands): from 2 s (124 irreducible k-points) to 5 s (819 irreducible k-points) on 4 vCPUs (AMD EPYC), summing to 10 s.", "Together these used 49 vCPU-minutes."]}}